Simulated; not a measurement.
{"formula": "PdN2F3", "space_group": "C2/m", "property": "refractive index and optical absorption", "method": {"name": "r²SCAN+rVV10 by independent particles, moved to HSE06's gap, without excitons, local fields, phonons or spin–orbit coupling", "program": "dft", "known_error": "We have no test on magnets, and in our tests on 54 other crystals with direct gaps over 1.2 eV, it missed the refractive index measured below the gap by 3% on average."}, "notes": ["The onsets share the error of HSE06's gap. In our one test on a magnet of a 4d or 5d metal HSE06's gap was about 2 eV wider than the measured one, and in 44 magnetic insulators of 3d metals it missed by 0.7 eV on average.", "The remaining notes are on the crystal's structure and ground state.", "Without a U, the gap in r²SCAN+rVV10 of a compound with moments on an open d shell can be several times too narrow.", "r²SCAN+rVV10 can choose the wrong magnetic order, or give one to a crystal that really has none."], "caution": "Some of these results are doubtful; see the notes after them.", "structure": {"cell": {"a": 11.88, "b": 4.107, "c": 7.841, "beta": 115.25}, "sites": [["Pd", "4i", 0.114, 0, 0.1948], ["N", "4i", 0.306, 0, 0.2814], ["N", "4i", 0.4047, 0, 0.3118], ["F", "4i", 0.08, 0, 0.9237], ["F", "4i", 0.1328, 0, 0.4442], ["F", "4i", 0.3858, 0, 0.8142]], "relaxed_in": "r²SCAN+rVV10", "starting_structure": "a calculated one from the Alexandria database"}, "values": {"refractive_index_at_long_wavelengths": 2.09, "electronic_permittivity": 4.35, "refractive_index_at_589_nm": 2.47, "refractive_index_at_589_nm_by_polarisation": {"at 19° from a": 1.76, "at 44° from c": 1.86, "along b": 3.42}, "birefringence_at_long_wavelengths": 0.895, "birefringence_at_589_nm": 1.656, "abbe_number": null, "onset_of_direct_absorption_at_1_per_μm_eV": 2.66, "onset_above_band_gap_eV": 0.53, "onset_of_direct_absorption_at_10_per_μm_eV": 2.74, "direct_absorption_at_589_nm_per_μm": 0, "efficiency_of_an_ideal_solar_cell_0.5_μm_thick_by_direct_absorption_percent": 7.3}, "ground_state": {"method": "r²SCAN+rVV10", "program": "dft", "energy_above_hull_meV_per_atom": 111, "magnetic_order": "antiferromagnetic"}, "notes_on_the_results": {"notes": ["Every transition is moved up by 1.64 eV, which makes the least direct gap 2.65 eV, as in HSE06. The band gap in HSE06 is 2.13 eV, and without phonons nothing is absorbed between the two.", "The transition across r²SCAN+rVV10's least direct gap is forbidden or nearly so: its Kane energy 2|p|²/m is under 0.01 eV. No transition at that point up to 3.0 eV higher has a mean Kane energy of 1 eV. But absorption is strong just above that gap, so the transition across the least direct gap doesn't describe the edge.", "Some polarisation reaches 1 per μm at 2.65 eV, and at 3.49 eV all of them do, a spread of 0.84 eV. The first polarisation lies at 53° from c and the last at 19° from a, 83° apart.", "Up to 10 eV, the mean ε₂, smoothed by 0.1 eV, has peaks of 16 at 2.9 eV, 4.2 at 3.4 eV, 5.3 at 7.1 eV and 1.5 at 9.3 eV.", "The mean index rises by 0.7463 from 656 to 486 nm, for an Abbe number of 2.0, which doesn't count, since the crystal absorbs at or near those wavelengths.", "Sunlight (AM1.5G) offers 12.0 mA/cm² above the band gap of 2.13 eV, of which a film 500 nm thick on a mirror, with no reflection at its front, absorbs 4.4 by direct transitions. With only the radiative loss of a perfect absorber with that gap, a film's efficiency would be 7.3%. With so indirect a gap a real film also absorbs with a phonon's help, as silicon does, and could be far more efficient. That is as uncertain as the absorption near the edge.", "The shift exceeds the gap that it corrects, so the strength of the absorption near the edge is uncertain. Where that absorption is strong, the index is uncertain too, even at long wavelengths. In a magnet one shift for all transitions is crude, and those within an ion's own shell, which colour many such crystals, are missing. Local fields would lower the index and the absorption most for light polarised perpendicular to its chains.", "The remaining notes are on the crystal's structure and ground state.", "The crystal's relaxation began in space group P-1 with 12 atoms in the primitive cell, and ended within 0.03 Å of the higher symmetry of space group C2/m."]}, "run_times": {"this_property": ["HSE06 single point with band energies (24 atoms, 36 k-points, bands at 8 k-points, spin-polarised): 95 s on 16 vCPUs (AMD EPYC).", "r²SCAN+rVV10 single point with independent-particle optics (24 atoms, 144 k-points, 36-point k-mesh for the optics, 192 bands, k·p interpolation between the k-points, spin-polarised): 61 s on 16 vCPUs (AMD EPYC).", "r²SCAN+rVV10 single point with independent-particle optics (24 atoms, 144 k-points, 1 k-point for the optics, 52 empty bands, spin-polarised): 73 s on 16 vCPUs (AMD EPYC).", "Together these used 61 vCPU-minutes."]}}